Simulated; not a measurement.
{"formula": "Sc3FePd2", "space_group": "P4/mmm", "property": "optical response and colour of a metal", "method": {"name": "r²SCAN", "program": "dft", "known_error": "In our tests on 21 metals, its reflectance near 633 nm missed the measured one by 4 percentage points in the median, but by 19 to 28 in copper, TiN and AuAl₂, and in an earlier test by 38 in VN."}, "notes": ["The spectrum is that of independent particles, without local fields or spin–orbit coupling. The free electrons' damping isn't calculated, but taken as 0.1 eV. The transitions between bands are smeared by 0.1 eV, and their lifetimes, which would smooth peaks and dips, are left out.", "A reflectance is a flat surface's at normal incidence, and the colour is that of its mirror reflection in daylight. They and ε are means over polarisations. The film is free-standing and has that mean ε, and the sunlight is AM1.5G. The sphere is far smaller than the wavelength, and a value for a range is a mean over photon energy.", "These are the figures of the magnetic order that is given, and can change much with that order. The plasma energy and colour can be far off if the moments are false.", "The lowest plasmon is taken as the first energy at which ε₁ rises through zero with an ε₂ under 2, or under 5 if that zero is sharp. The strongest peak of energy loss can lie far higher. Over 8 eV ε₁ often grazes zero, so the plasmon can be many eV wide, and another zero could have counted. Its energy hasn't been tested against measurement.", "The remaining notes are on the crystal's structure and ground state.", "r²SCAN puts the magnetic metals Cr, Fe and Co too low in energy beside many of their compounds, so one that has been made can seem unstable, most of all where that element is among its competing phases.", "r²SCAN can give a metal moments that are too large, or that the real one lacks, and can choose the wrong order."], "structure": {"cell": {"a": 3.264, "c": 9.772}, "sites": [["Sc", "1a", 0, 0, 0], ["Sc", "2g", 0, 0, 0.3414], ["Fe", "1d", 0.5, 0.5, 0.5], ["Pd", "2h", 0.5, 0.5, 0.1639]], "relaxed_in": "r²SCAN", "starting_structure": "a calculated one from the Alexandria database"}, "values": {"unscreened_plasma_energy_of_free_electrons_eV": 5.37, "least_unscreened_plasma_energy_over_polarisations_eV": 4.61, "polarisation_of_plasmon_and_onset": "across c", "lowest_plasmon_eV": 11.2, "interband_onset_eV": null, "reflectance_percent": {"450 nm": 40, "550 nm": 46, "633 nm": 55, "650 nm": 58}, "permittivity_at_633_nm": {"ε1": -4.6, "ε2": 11}, "interband_ε2": {"0.5 eV": 29, "0.75 eV": 28, "1 eV": 29, "1.25 eV": 24, "1.5 eV": 16, "2 eV": 10, "3 eV": 7.6, "5 eV": 11}, "plasmonic_quality_−ε1/ε2_at_633_nm": 0.42, "colour_CIELAB": {"L*": 75, "a*": 4, "b*": 9, "C*": 10}, "sunlight_absorbed_by_an_opaque_piece_percent": 40, "daylight_through_a_10_nm_film_percent": 40, "width_of_hyperbolic_range_eV": 0.0, "absorption_of_a_small_sphere_in_water_um2_per_um3": {"400 to 700 nm": 25, "700 to 1350 nm": 6.0}, "mean_interband_ε2_from_800_to_2500_nm": 25}, "ground_state": {"method": "r²SCAN", "program": "dft", "energy_above_hull_meV_per_atom": 68, "magnetic_order": "ferromagnetic"}, "notes_on_the_results": {"notes": ["The free electrons' plasma energy is 5.37 eV (5.7 across c and 4.6 along c). The plasmon is given for light polarised across c, where the crystal conducts best. That polarisation's ε₁ first rises through zero at 2.66 eV, but with an ε₂ of 7.7 that is too damped to count as a plasmon. The lowest zero that is sharp, or has little loss, is the plasmon at 11.20 eV.", "Up to 8 eV, the mean ε₂ of the transitions between bands has a local peak of 12 at 4.8 eV. For light polarised across c, the ε₂ of the transitions between bands is already over 1 at 0.3 eV, the lowest energy that is looked at, so no onset is given. A clear window, in which it stays under 1 just above the plasmon, is looked for only where the plasmon lies under 5 eV.", "At 633 nm, depending on the polarisation, it reflects 57% across c and 52% along c, a contrast of 5 points.", "Between 0.5 and 5 eV, a small sphere of it in water absorbs with its most prominent peak at 3.01 eV, where its cross-section for each volume is 31 μm² per μm³ and ε is −1.1 + 7.5i for the polarisation that absorbs most. By 5 eV that cross-section has risen further, to 49. The sphere's plasmon needs ε₁ near −3.5 and a small ε₂.", "From 2.66 eV to 3.15 eV, ε₁ is negative for one polarisation and positive for another, and that is the widest of several such stretches. But to count as hyperbolic it has to be larger in size than ε₂ in both, and no such range is 0.05 eV wide. Within that stretch it comes nearest at 2.93 eV, where ε is 1.9 + 7.7i across c and −2.1 + 8.1i along c."]}, "run_times": {"this_property": ["r²SCAN single point with independent-particle optics (6 atoms, 968 k-points, 484-point k-mesh for the optics, 108 bands, k·p interpolation between the k-points, spin-polarised): 2.0 min on 4 vCPUs (AMD EPYC)."]}}